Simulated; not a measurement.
{"formula": "LaZnAl3", "space_group": "I4mm", "property": "electric field gradients and quadrupole couplings", "method": {"name": "r²SCAN", "program": "dft", "known_error": "In our tests on 74 crystals, 83 quadrupole couplings of various elements lay typically 10% from the measured ones, and within 25% four times in five, though small ones can be far off."}, "notes": ["The gradients are for atoms at rest. Vzz is the tensor's principal value of largest size. A coupling is the size of eQVzz/h, for the isotope's tabulated quadrupole moment Q (Stone, IAEA, INDC(NDS)-0833, 2021). A site's number counts its element's sites in the structure's order."], "caution": "Some of these results are doubtful; see the notes after them.", "values": {"sites": {"La": {"Vzz_1e21_V_per_m2": 5.16, "asymmetry": 0.0, "isotope": "139La", "quadrupole_coupling_size_MHz": 25.7, "highest_NQR_line_MHz": 5.51}, "Zn": {"Vzz_1e21_V_per_m2": 0.17, "asymmetry": 0.0, "isotope": "67Zn", "quadrupole_coupling_size_MHz": 0.51, "highest_NQR_line_MHz": 0.153}, "Al1": {"Vzz_1e21_V_per_m2": -0.34, "asymmetry": 0.0, "Vzz_axis": "along c (towards a neighbouring Zn)", "isotope": "27Al", "quadrupole_coupling_size_MHz": 1.22, "highest_NQR_line_MHz": 0.366}, "Al2": {"Vzz_1e21_V_per_m2": -1.9, "asymmetry": 0.17, "Vzz_axis": "along c", "isotope": "27Al", "quadrupole_coupling_size_MHz": 6.73, "highest_NQR_line_MHz": 2.01}}}, "structure": {"cell": {"a": 4.31, "c": 10.945}, "sites": [["La", "2a", 0, 0, 0], ["Zn", "2a", 0, 0, 0.3834], ["Al", "2a", 0, 0, 0.6101], ["Al", "4b", 0, 0.5, 0.2535]], "relaxed_in": "r²SCAN", "starting_structure": "a calculated one from the Alexandria database"}, "ground_state": {"method": "r²SCAN", "program": "dft", "energy_above_hull_meV_per_atom": 0, "magnetic_order": "none"}, "notes_on_the_results": {"notes": ["By Löwdin's projections, Al1's p orbital along the axis of Vzz holds 0.88 electrons, and the two across it 0.78 each on average; Al2's p orbital along the axis of Vzz holds 0.91 electrons, and the two across it 0.75 each on average. These counts move charge from anions to cations, so they compare only between sites with like neighbours, and to about 0.03 electron. In our tests an imbalance of under 0.2 electron followed the gradient poorly.", "At La and Zn, a coarser mesh of k-points may change the gradient by up to a quarter, or by 0.04 × 10²¹ V/m² where it is small."]}, "run_times": {"this_property": ["r²SCAN single point with electric field gradients, 2 runs (5 atoms): 15 s (1,944 k-points) and 42 s (4,000 k-points) on 4 vCPUs (AMD EPYC).", "r²SCAN single point (5 atoms, 864 k-points): 15 s on 4 vCPUs (AMD EPYC).", "Together these used 4.8 vCPU-minutes."]}}